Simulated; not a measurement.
{"formula": "Sr3GdCoO6", "space_group": "R-3c", "property": "magnetic ordering temperature, exchange couplings and magnons", "method": {"name": "r²SCAN+U (U = 2.3 eV on Co) fit to collinear orders' energies, with a classical Monte Carlo", "program": "The DFT code and UppASD 6.0.2", "known_error": "Our tests had too few crystals with such spins to give its error."}, "notes": ["These values belong to the calculated collinear order, which may well not be the real one, and another order would have others.", "The couplings are from the energies of collinear orders, with the relaxed crystal held. 11 runs were made, in cells of up to 44 atoms. The k-meshes have 16 to 32 points.", "The Curie–Weiss temperature is much rougher than an ordering temperature, and can have the wrong sign where couplings compete.", "With the same couplings, quantum spins S would have mean-field and Curie–Weiss temperatures (S + 1)/S times as large as these classical ones.", "The model leaves out the spins' dipolar energy, which matters where they order at a few kelvin.", "With a U the couplings and magnons may still be too strong. Classical spins order too low, which can hide that in the temperature.", "The remaining notes are on the crystal's structure and ground state.", "In our tests on oxides, the gap in r²SCAN with a U missed measured ones by 0.5 eV on average, and was about as often too wide as too narrow.", "r²SCAN+U can choose the wrong magnetic order, or give one to a crystal that really has none."], "caution": "Some of these results are doubtful; see the notes after them.", "structure": {"cell": {"a": 9.707, "c": 11.252}, "sites": [["Sr", "18e", 0.3692, 0, 0.25], ["Gd", "6a", 0, 0, 0.25], ["Co", "6b", 0, 0, 0], ["O", "36f", 0.0218, 0.1751, 0.3945]], "relaxed_in": "r²SCAN+U (U = 2.3 eV on Co)", "starting_structure": "a guess, made by putting other elements into another crystal's structure, and relaxing or resizing it with learned potentials"}, "values": {"curie_temperature_K": null}, "ground_state": {"method": "r²SCAN+U", "program": "dft", "energy_above_hull_meV_per_atom": 0, "magnetic_order": "ferromagnetic", "kind_of_order_is_decided_in_this_method": false}, "notes_on_the_results": {"notes": ["The fit is too poor for any of the figures below to be given as a value. Such a misfit comes from couplings of more than two spins, from orbitals that are filled differently in different orders, or from longer couplings than could be fitted.", "They are fitted to E = −Σ J e·e over pairs of unit vectors, so a positive J favours parallel spins. There are 4 couplings, out to 9.4 Å, which take in those of longer bonds. Of the couplings, 1 is too small to tell from none, and taken as none. The fit misses the energies by 0.09 meV per spin, where those energies span 0.64 meV per spin. The spins are Gd 7.0 μB, by the orders' net moments.", "The chief couplings in meV, each with the first atom's number of such neighbours: Gd–Gd +0.10 (2 at 5.63 Å), +0.06 (6 at 5.91 Å), +0.06 (6 at 6.74 Å).", "All of one atom's couplings add up to: Gd +0.88 meV.", "In the model this order is stable against every small turn, so no spiral, canting or other order lies lower.", "In a classical Monte Carlo (UppASD) it orders at 2.7 K, against 3.4 K in mean field. The Curie–Weiss temperature is +3.4 K for these classical spins.", "Magnons, by UppASD's linear spin-wave theory without anisotropy: their band is 0.35 meV wide, and the stiffness D of ħω = Dq² is 1.6 meV Å². That is an exchange stiffness A of 0.03 pJ/m.", "The remaining notes are on the crystal's structure and ground state.", "The magnetic order is undecided, since the lowest states are too close to rank with confidence."]}, "run_times": {"this_property": ["r²SCAN+U single point, 4 runs (spin-polarised): from 23 s (22 atoms, 32 k-points) to 55 s (44 atoms, 16 k-points) on 4 vCPUs (Intel Xeon), summing to 2.5 min.", "r²SCAN+U single point, 7 runs (44 atoms, 16 k-points, spin-polarised): 13 to 75 s each on 16 vCPUs, summing to 4.1 min.", "UppASD, classical Heisenberg Monte Carlo temperature scan with the model's ground state and spin waves (2 spins and 14 couplings per cell, supercells of some thousands of spins): 23 s on 16 vCPUs (AMD EPYC).", "Together these used 82 vCPU-minutes."]}}